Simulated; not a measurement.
{"formula": "InAlS3", "space_group": "Cmc2_1", "property": "electronic permittivity and Born charges", "method": {"name": "HSE06 perturbation theory, with the ions held, on the structure from r²SCAN+rVV10", "program": "dft", "known_error": "In our tests of HSE06 on 19 crystals without moments, the electronic permittivity was typically 2% from the measured one, and at worst 35% too low."}, "notes": ["The indices and the reflectance, at normal incidence, hold well below the gap and above the vibrations, and the polarisability is by Clausius and Mossotti's relation. A single permittivity is a mean over directions, and the single index and the reflectance follow from the mean electronic permittivity. The principal indices are listed lowest first, and the birefringence is their spread.", "Tensors have x along a and y in the plane of a and b, and a Born tensor is that of the atom at its site's listed position, with a row for each direction of the field. An element's sites are numbered in the structure's order.", "The structure's stability wasn't tested in HSE06.", "The remaining notes are on the crystal's structure and ground state.", "The gap in r²SCAN+rVV10 is typically 20 to 30% too narrow, by our tests."], "caution": "Some of these results are doubtful; see the notes after them.", "structure": {"cell": {"a": 3.756, "b": 18.111, "c": 6.151}, "sites": [["In", "4a", 0, 0.1163, 0], ["Al", "4a", 0, 0.3294, 0.0484], ["S", "4a", 0, 0.1085, 0.3883], ["S", "4a", 0, 0.2328, 0.7684], ["S", "4a", 0, 0.4346, 0.2968]], "relaxed_in": "r²SCAN+rVV10", "starting_structure": "a calculated one from the Alexandria database"}, "values": {"electronic_permittivity": 5.8, "refractive_index": 2.41, "principal_refractive_indices": [2.195, 2.434, 2.582], "birefringence": 0.386, "reflectance_below_the_gap": 0.171, "electronic_polarisability_Å3_per_formula_unit": 15.4, "electronic_permittivity_tensor": [[5.92, 0, 0], [0, 4.82, 0], [0, 0, 6.67]], "born_charges_e": [{"site": "In", "mean": 2.78, "tensor": [[2.93, 0, 0], [0, 2.17, -0.04], [0, -0.09, 3.26]]}, {"site": "Al", "mean": 3.18, "tensor": [[3.74, 0, 0], [0, 2.36, 0.49], [0, 0.03, 3.44]]}, {"site": "S1", "mean": -1.9, "tensor": [[-2.09, 0, 0], [0, -1.2, -0.26], [0, -0.44, -2.42]]}, {"site": "S2", "mean": -2.21, "tensor": [[-2.15, 0, 0], [0, -2.04, -0.2], [0, -0.34, -2.44]]}, {"site": "S3", "mean": -1.85, "tensor": [[-2.43, 0, 0], [0, -1.28, -0.07], [0, -0.17, -1.83]]}]}, "ground_state": {"method": "r²SCAN+rVV10", "program": "dft", "energy_above_hull_meV_per_atom": 77, "magnetic_order": "none"}, "notes_on_the_results": {"notes": ["Those differ slightly, which adds to the error of any difference between the runs, and can by itself fail a check.", "The field's k-mesh was a little too coarse. So HSE06's response is corrected by two thirds of the change that r²SCAN shows from that mesh to a converged one, since HSE06's electronic permittivity changed by about that share in our tests. Uncorrected, the mean electronic permittivity is 5.64.", "Light that passes straight through the layers has indices of 2.434 and 2.582, which differ by 0.148.", "The remaining notes are on the crystal's structure and ground state.", "Another structure of this formula, one from the Materials Project in space group P6_1, lies 73 meV per atom below the crystal."]}, "run_times": {"this_property": ["HSE06 single point (10 atoms, 20 k-points): 9 s on 16 vCPUs (AMD EPYC).", "HSE06 DFPT permittivity and Born charges with their ground state (10 atoms, 20 k-points): 9.6 min on 16 vCPUs (Intel Xeon).", "r²SCAN DFPT permittivity and Born charges with their ground state (10 atoms, 20 k-points): 1.9 min on 4 vCPUs (Intel Xeon).", "r²SCAN DFPT permittivity and Born charges with their ground state (10 atoms, 80 k-points, further k-points of its own for the field's response): 17 s on 16 vCPUs (AMD EPYC).", "Together these used 2.8 vCPU-hours."]}}